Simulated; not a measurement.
{"formula": "W2CrMn3", "space_group": "R-3m", "property": "electric field gradients and quadrupole couplings", "method": {"name": "r²SCAN", "program": "dft", "known_error": "In our tests on 74 crystals, none a known magnet or with a U, 83 quadrupole couplings lay typically 10% from the measured ones, but small ones can be far off, and in four salts with nearly degenerate d orbitals Fe's Mössbauer splittings were mostly 1.6 to 3 times too large."}, "notes": ["The gradients are for atoms at rest. Vzz is the tensor's principal value of largest size. A coupling is the size of eQVzz/h, for the isotope's tabulated quadrupole moment Q (Stone, IAEA, INDC(NDS)-0833, 2021).", "Spin–orbit coupling is left out, which can move the gradients at and beside W. In our tests it moved some heavy elements' by next to nothing, and Bi's in Bi₂Se₃ by over half.", "We haven't compared a gradient at W with measurement, so the known error doesn't cover it.", "The gradients are those of the magnetic state, whose order, uneven filling of the orbitals or slight distortion can give a site a gradient or an asymmetry that the structure's symmetry forbids. Where it makes a site's atoms differ, the largest is given. An NQR line leaves out the hyperfine field of that order, which would split it.", "The remaining notes are on the crystal's structure and ground state.", "r²SCAN puts the magnetic metals Cr, Fe and Co too low in energy beside many of their compounds, so one that has been made can seem unstable, most of all where that element is among its competing phases.", "r²SCAN can give a metal moments that are too large, or that the real one lacks, and can choose the wrong order."], "caution": "Some of these results are doubtful; see the notes after them.", "values": {"sites": {"W": {"Vzz_1e21_V_per_m2": -11.8, "asymmetry": 0.0}, "Cr": {"Vzz_1e21_V_per_m2": -1.71, "asymmetry": 0.0, "isotope": "53Cr", "quadrupole_coupling_size_MHz": 6.21, "highest_NQR_line_MHz": 3.11}, "Mn": {"Vzz_1e21_V_per_m2": -2.28, "asymmetry": 0.68, "Vzz_axis": "at 74° to its shortest bond (to Cr)", "isotope": "55Mn", "quadrupole_coupling_size_MHz": 18.2, "highest_NQR_line_MHz": 5.06}}}, "structure": {"cell": {"a": 4.865, "c": 11.439}, "sites": [["W", "6c", 0, 0, 0.3761], ["Cr", "3a", 0, 0, 0], ["Mn", "9d", 0.5, 0, 0.5]], "relaxed_in": "r²SCAN", "starting_structure": "a calculated one from the Alexandria database"}, "ground_state": {"method": "r²SCAN", "program": "dft", "energy_above_hull_meV_per_atom": 158, "magnetic_order": "ferrimagnetic"}, "notes_on_the_results": {"notes": ["By Löwdin's projections, Mn's d orbitals hold 5.81 electrons, and dxy + dx²−y² − (dxz + dyz)/2 − dz² is −0.09, with z along the axis of Vzz. These counts move charge from anions to cations, so they compare only between sites with like neighbours, and to about 0.03 electron. A positive imbalance makes Vzz more positive, but uneven p orbitals, which aren't counted, often outweigh it.", "At W and Cr, a coarser mesh of k-points may change the gradient by up to a quarter, or by 0.04 × 10²¹ V/m² where it is small."]}, "run_times": {"this_property": ["r²SCAN single point with electric field gradients, 2 runs (6 atoms, spin-polarised): 36 s (2,646 k-points) and 61 s (17×17×17 k-mesh) on 16 vCPUs (AMD EPYC).", "r²SCAN single point (6 atoms, 11×11×11 k-mesh, spin-polarised): 73 s on 4 vCPUs (AMD EPYC).", "Together these used 31 vCPU-minutes."]}}